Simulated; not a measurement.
{"formula": "ThNi2Si2", "space_group": "I4/mmm", "property": "surface energy and work function", "of": {"face": "(1 0 1)", "termination": "half a plane of Th, with Ni at 0.94 Å beneath it as cut"}, "method": {"name": "r²SCAN on a slab", "program": "dft", "known_error": "In our r²SCAN tests, work functions were 0.2 eV too low on average and up to 0.7 (37 faces of 16 crystals), and five elements' mean surface energies within 21% of measurement; compounds' are untested."}, "notes": ["The slab has no spin, so any moment that Ni would take up at the face is left out.", "The surface stress is rough: in our test on one face of a metal, it went from 0.8 to 1.9 N/m with the mesh and the thickness.", "The cut leaves half of one plane on each side, and a face that ends in a whole plane can have very different values.", "The cut breaks 19.0 Th–Ni (3.13 Å), 19.0 Th–Si (3.14 Å), 9.5 Ni–Ni (2.88 Å) and 9.5 Ni–Si (2.33 Å) bonds per nm², for the two new faces together.", "The slab is bare and stoichiometric. A learned potential (PET-OMat) chose its cut and starting positions, from which r²SCAN relaxed it. A reconstruction may have been missed, and no other thickness was tried.", "The values leave out spin–orbit coupling.", "The remaining notes are on the crystal's structure and ground state.", "A real form can lie above another if it is made at high pressure or temperature. DFT can also misrank two forms, as r²SCAN puts rutile above anatase, and hcp Co above bcc."], "caution": "The crystal's structure or ground state is in some doubt; see the notes after the results.", "values": {"surface_energy_J_per_m2": 1.94, "work_function_eV": 3.08, "tensile_surface_stress_averaged_over_directions_N_per_m": 1.2, "outer_atoms_move_out_from_slab_middle_A": {"Th": -0.26}}, "structure": {"cell": {"a": 4.074, "c": 9.499}, "sites": [["Th", "2a", 0, 0, 0], ["Ni", "4d", 0, 0.5, 0.25], ["Si", "4e", 0, 0, 0.369]], "relaxed_in": "r²SCAN", "starting_structure": "a measured one from the Crystallography Open Database", "slab": {"atoms": 40, "thickness_A": 15.0, "surface_cell": {"a": 4.07, "b": 10.34, "gamma": 90.0}}}, "ground_state": {"method": "r²SCAN", "program": "dft", "energy_above_hull_meV_per_atom": 14, "magnetic_order": "none"}, "notes_on_the_results": {"notes": ["Another cut of this face gives 1.81 J/m².", "The remaining notes are on the crystal's structure and ground state.", "The crystal lies 14 meV per atom above another structure of this formula, one built by analogy with a form of ThPt₂Si₂, in space group P4/nmm."]}, "run_times": {"this_property": ["The learned potential PET-OMat, first guess at the structure, which DFT may not use (5 atoms): 11 s on 4 vCPUs (AMD EPYC).", "The learned potential PET-OMat, screening and relaxations of candidate slabs, 3 runs (at most 112 atoms): from 30 s (1 face) to 81 s (12 faces) on 16 vCPUs, summing to 2.8 min.", "r²SCAN relaxation in a fixed cell (30 atoms, 45 k-points, cell with vacuum, 6 steps): 94 s on 4 vCPUs (AMD EPYC 9R45).", "r²SCAN single point, 3 runs: from 20 s (5 atoms, 14×14×14 k-mesh) to 1.8 min (30 atoms, 98 k-points, cell with vacuum) on 4 vCPUs, summing to 2.9 min.", "r²SCAN relaxation in a fixed cell, 4 runs (cell with vacuum): from 15 s (15 atoms, 81 k-points, 5 steps) to 63 s (40 atoms, 36 k-points, 5 steps) on 16 vCPUs (AMD EPYC), summing to 2.4 min.", "r²SCAN single point, 2 runs: 44 s (15 atoms, 196 k-points, cell with vacuum) and 47 s (5 atoms, 3,528 k-points) on 4 vCPUs (AMD EPYC).", "r²SCAN single point, 5 runs: from 19 s (10 atoms, 1,372 k-points) to 63 s (40 atoms, 84 k-points, cell with vacuum) on 16 vCPUs (AMD EPYC), summing to 2.9 min.", "Together these used 2.6 vCPU-hours.", "These runs were for 5 cuts of its faces together."]}}